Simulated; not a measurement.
{"formula": "Gd2V2O7", "space_group": "Fd-3m", "property": "relaxed structure and formation energy", "method": {"name": "r²SCAN+U (U = 1 eV on V)", "program": "dft", "known_error": "On oxides and halides with a U in our tests, it missed measured formation enthalpies by 0.03 eV per atom and volumes by 1% on average. Its competing phases and elements may have used any of our builds. Put on one zero, their energies agreed within 0.13 meV per atom in nine of ten, but about one magnetic run in fifty ended in another state."}, "notes": ["A learned potential took the relaxation's first steps, and DFT finished it. No distortion of lower symmetry was looked for, except any that an order of spins or orbitals brings, so the crystal may be unstable against one.", "The hull is built from a list of measured and predicted phases of these elements, in the same method. Most of those were relaxed by a learned potential and then loosely by DFT, which in a few left the potential's cell as it was.", "The energies of the metals with a U, and of O₂, F₂ and Cl₂, each have a shift that is fitted to measured formation enthalpies.", "A label such as O1 counts that element's sites, in the structure's order.", "The formation energy is relative to ferromagnetic hcp Gd, V's fitted energy and O₂'s fitted energy.", "The relaxed crystal is itself among the listed phases, one from the Materials Project.", "In our tests on oxides, the gap in r²SCAN with a U missed measured ones by 0.5 eV on average, and was about as often too wide as too narrow.", "r²SCAN+U can choose the wrong magnetic order, or give one to a crystal that really has none."], "caution": "Some of these results are doubtful; see the notes after them.", "values": {"formation_energy_eV_per_atom": -3.144, "energy_above_hull_meV_per_atom": 61, "band_gap_eV": 0.4, "gap_is_direct": false, "least_direct_gap_eV": 0.55, "density_g_per_cm3": 6.84, "volume_Å3_per_atom": 11.66, "magnetic_order": "ferrimagnetic", "kind_of_order_is_decided_in_this_method": false, "net_moment_μB_per_formula_unit": 2.0, "dimensions_of_bonding": 3, "is_polar": false, "nearest_neighbours_Å": {"V–O": 1.95, "Gd–O": 2.18}, "neighbours": {"Gd": "8 O (2 at 2.18 and 6 at 2.49 Å, the nearest two 180° apart)", "V": "6 O at 1.95 Å [VO₆ octahedron, angles 84 to 96°]", "O1": "4 Gd at 2.18 Å", "O2": "2 V at 1.95 Å (132° apart) and 2 Gd at 2.49 Å"}, "shortest_distances_of_other_pairs_Å": {"Gd–Gd": 3.57, "Gd–V": 3.57, "V–V": 3.57}, "lowest_mixture_of_other_formulas": [{"formula": "GdVO4", "space_group": "I4_1/amd", "share_of_atoms": 0.545, "formation_energy_eV_per_atom": -3.179, "structure_is_from": "the Materials Project"}, {"formula": "GdVO3", "space_group": "Pnma", "share_of_atoms": 0.455, "formation_energy_eV_per_atom": -3.236, "structure_is_from": "the Materials Project"}], "energy_above_that_mixture_meV_per_atom": 61}, "structure": {"origin_choice": 2, "cell": {"a": 10.087}, "sites": [["Gd", "16c", 0, 0, 0], ["V", "16d", 0.5, 0.5, 0.5], ["O", "8a", 0.125, 0.125, 0.125], ["O", "48f", 0.4221, 0.125, 0.125]], "relaxed_in": "r²SCAN+U (U = 1 eV on V)", "before_relaxation": {"source": "a calculated one from the Alexandria database", "space_group": "Fd-3m", "origin_choice": 2, "cell": {"a": 10.204}, "sites": [["Gd", "16c", 0, 0, 0], ["V", "16d", 0.5, 0.5, 0.5], ["O", "8a", 0.125, 0.125, 0.125], ["O", "48f", 0.4208, 0.125, 0.125]]}}, "notes_on_the_results": {"notes": ["Through its 8 O, Gd shares edges with 6 Gd and 6 V. Through its 6 O, V shares edges with 6 Gd, and corners with 6 V (V–O–V 132°).", "Learned potentials relaxed some other structures of this formula and put them higher, and DFT didn't calculate them, so one may still be lower. The nearest is in space group C2/m, and is estimated to lie about 50 meV per atom higher.", "The magnetic order is undecided, since the lowest states are too close to rank with confidence.", "Occupations of the d shells' natural orbitals, out of 1 for each spin, with U = 1 eV on V: V, majority 0.98, 0.36, 0.35, 0.19 × 2 and minority 0.30 × 2, 0.16 × 2, 0.10.", "The electrons with a U may settle in several states, and this is the lowest that a search found in this cell.", "The band gap is indirect, from a point near k = (0.83, 0.5, 0) to Γ. Both edges of the gap belong to the majority spin. The least direct gap within one spin lies at Γ. Here k is in the reciprocal axes of the conventional cell."]}, "run_times": {"relaxation_and_ground_state": ["The learned potential PET-OMat, first guess at the structure, which DFT may not use (22 atoms): 9 s on 4 vCPUs (AMD EPYC).", "r²SCAN+U single point (22 atoms, 4×4×4 k-mesh, spin-polarised): 44 s on 4 vCPUs (AMD EPYC).", "r²SCAN+U search for the lowest filling of the orbitals, 2 runs (22 atoms, 2×2×2 k-mesh, spin-polarised, light settings): 21 to 61 s each on 4 vCPUs (AMD EPYC).", "r²SCAN+U single point, 24 runs (22 atoms, spin-polarised): from 11 s (3×3×3 k-mesh, light settings) to 62 s (4×4×4 k-mesh) on 4 vCPUs (AMD EPYC), summing to 10 min.", "r²SCAN+U single point, 12 runs (spin-polarised): from 12 s (22 atoms, 4×4×4 k-mesh, light settings) to 33 s (44 atoms, 32 k-points, light settings) on 16 vCPUs (AMD EPYC), summing to 3.8 min.", "r²SCAN+U relaxation, 2 runs (22 atoms, spin-polarised): 11 s (4×4×4 k-mesh, 5 steps) and 46 s (6×6×6 k-mesh, 4 steps) on 16 vCPUs (AMD EPYC).", "r²SCAN+U single point with band energies, 2 runs (22 atoms, 6×6×6 k-mesh, spin-polarised): 24 s (bands at 38 k-points) and 48 s (bands at 99 k-points) on 16 vCPUs (AMD EPYC).", "Together these used 2.4 vCPU-hours."]}}